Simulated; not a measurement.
{"material": "amorphous SiO₂/largely crystalline HfO₂ with an oxide layer of 50% Ac and 50% Hg", "family": "dipole layers between amorphous silica and largely crystalline hafnia", "design": {"dopant": "Hg", "codopant": "Ac", "share": 50}, "added_cations_1e14_per_cm2": {"Ac": 3.63, "Hg": 3.63}, "method": "Learned potentials made this structure. NEP89 quenched the two films, and PET-MAD relaxed them, and then, with every mass set to 25 u, melted the middle of the stack at 5000 K, held it at 3200 K for 4.5 ps, cooled it to 1400 K in 9 ps and then to 100 K, and relaxed it. r²SCAN at 500 eV (PAW, Γ point, dipole correction) then relaxed it for up to 12 steps, towards 0.12 eV/Å. Atoms tagged 0 stayed where the potentials put them, and those tagged 2 moved as one body. The undoped stacks' and crystalline oxides' values were calculated beforehand in the DFT code, with the same PAW files. A threshold shift is the vacuum step of a blank, which is the same stack with a layer of HfO₂, less this stack's.", "check_against_measurements": "This method missed its check: for six elements, differences between mean shifts were 0.32 V off, where 0.25 was allowed and predicting no change gives 0.44. That supports a large change's direction, and not its size. The other quantities are unchecked. No measured shift was compared for Ac. No measured shift was compared for Hg.", "limits": "There is no silicon channel, gate metal or fixed charge, and the layer was put at the interface by hand. The potentials have no explicit long-range electrostatics. PET-MAD's energies favour large dipoles more than r²SCAN's do, so it probably exaggerates differences between layers. The slab's free faces can set its gap. The melt's height is fixed by an assumed volume for each oxide, which the added thickness mostly repeats.", "note": "This is one small glass. Its step scatters from glass to glass by 0.6 to 1.2 V, depending on the layer, so only the mean of many is a prediction. A state's shares are as the DFT code divides it among the atoms, and another division would give other shares.", "zero_of_the_shifts": "The blank only adds HfO₂ to HfO₂, which should shift nothing, yet its vacuum step lies 0.26 ± 0.05 V from that of the stack with no layer, for an unknown cause. So the zero of these shifts is unsure by about that much, and those from the blank were mostly more negative than the measured ones.", "r2SCAN": {"vacuum_step_hafnia_less_silica_eV": -0.139, "slab_gap_eV": 2.383, "highest_filled_state_shares": {"O": 0.96, "Si": 0.0, "Hf": 0.04, "Hg": 0.0, "Ac": 0.0}, "lowest_empty_state_shares": {"O": 0.53, "Si": 0.02, "Hf": 0.04, "Hg": 0.38, "Ac": 0.03}, "threshold_shift_V": -0.635, "largest_force_left_eV_per_angstrom": 0.04, "dopants": {"Ac": {"effective_coordination_number": 4.67, "oxygen_bond_angstrom": 2.487, "share_of_its_oxygens_on_Si": 0.47, "share_of_its_oxygens_on_Hf": 0.47}, "Hg": {"effective_coordination_number": 2.51, "oxygen_bond_angstrom": 2.105, "share_of_its_oxygens_on_Si": 0.27, "share_of_its_oxygens_on_Hf": 0.64}}, "Si_O_Si_bridges": 43, "oxygens_on_one_Si": 10, "O_O_bonds": 0}, "structure_from_the_learned_potentials": {"cell_angstrom": [10.5, 10.5, 29.0], "elements": "O O O O O O Si O O O O Si O Si O O O O O O Si Si O O O Si O O Si Si O O Si O O O Si Si O O O Si O Si O Si O O O O O Si Si Si O O Si Si O Si O Si O Si O O O Si O O O Si O O O Hf O O O Hf Hf Hf O O O Hf Hf O O O O O O O O O O O Hf O O Hf O Hf O Hf O O Hf Hf O O Hf O O Hf Hf Hf O O O O O Hf Hf Hf O O O O O O Hf O O O Hf Hf O O Hf Hf O O O Hg O O Hg O Ac Hg O O O Ac Hg O Ac O Ac O", "tags": "100011010110110101000100011010111101001101001011100110001101101100100010121122221211212212122221111112212112212121122112222121111212211211122212111111111111111111", "positions_angstrom": [[0.054, 5.223, 12.798], [0.661, 9.747, 7.979], [6.392, 0.08, 5.714], [7.056, 6.276, 7.604], [8.531, 1.981, 9.232], [6.636, 4.401, 9.517], [3.548, 4.322, 8.226], [0.739, 1.215, 12.961], [1.014, 5.761, 5.356], [2.511, 0.491, 18.26], [8.035, 5.105, 14.471], [2.032, 4.522, 5.655], [4.229, 6.394, 11.786], [6.394, 9.171, 9.695], [0.21, 8.219, 5.861], [6.804, 2.432, 11.261], [8.786, 9.761, 6.704], [3.554, 5.35, 9.47], [6.623, 9.384, 8.128], [3.448, 2.837, 8.873], [7.683, 5.137, 8.535], [3.462, 9.838, 10.132], [4.848, 4.446, 7.257], [6.923, 8.059, 5.779], [3.56, 4.6, 5.003], [10.192, 6.53, 9.318], [4.744, 3.887, 11.307], [0.083, 6.417, 7.768], [0.74, 9.403, 9.569], [8.781, 2.547, 7.728], [7.209, 8.049, 10.443], [2.342, 4.515, 11.781], [4.468, 6.979, 13.279], [6.06, 3.292, 14.16], [0.452, 0.403, 5.601], [0.315, 3.035, 11.079], [10.4, 6.648, 6.157], [6.131, 1.59, 6.282], [0.636, 5.593, 10.222], [3.262, 0.168, 14.378], [1.228, 3.154, 5.206], [0.733, 4.584, 11.497], [7.602, 1.926, 6.841], [0.953, 1.858, 6.167], [10.212, 8.105, 9.863], [5.069, 4.354, 5.65], [8.714, 5.903, 9.559], [4.804, 8.97, 9.882], [8.98, 1.195, 11.663], [2.431, 1.623, 6.777], [10.278, 2.245, 7.221], [0.08, 1.466, 11.491], [7.824, 1.389, 10.555], [3.51, 1.493, 7.969], [5.62, 2.829, 5.33], [5.017, 1.381, 7.435], [6.614, 4.729, 13.749], [6.314, 3.939, 11.022], [8.871, 6.285, 5.671], [3.667, 5.073, 11.061], [0.46, 0.288, 10.409], [7.275, 6.494, 6.012], [6.976, 4.922, 12.148], [8.832, 3.932, 15.393], [2.263, 4.556, 7.267], [8.531, 4.134, 7.596], [6.864, 0.108, 10.4], [10.399, 9.663, 6.534], [6.222, 5.468, 5.257], [3.064, 0.186, 8.778], [2.154, 8.832, 10.124], [7.186, 9.444, 6.593], [8.644, 0.393, 17.572], [4.028, 10.143, 23.985], [6.628, 0.788, 15.436], [0.029, 4.148, 18.152], [9.265, 2.496, 21.983], [7.525, 7.703, 23.939], [7.53, 10.146, 23.987], [5.776, 3.744, 23.567], [7.058, 5.02, 18.094], [7.527, 1.085, 22.462], [1.494, 2.806, 17.588], [7.733, 9.68, 13.224], [4.026, 2.45, 23.934], [9.377, 7.228, 19.87], [4.031, 6.33, 22.461], [9.278, 10.466, 22.173], [10.464, 8.366, 13.541], [4.025, 4.893, 23.992], [6.44, 4.078, 19.606], [2.271, 2.49, 21.982], [0.531, 4.89, 23.997], [9.273, 7.744, 21.981], [5.78, 10.467, 22.17], [10.108, 4.652, 16.078], [9.21, 2.856, 18.688], [6.252, 9.296, 19.153], [2.203, 2.004, 19.576], [2.394, 4.267, 15.136], [0.503, 1.086, 20.24], [5.78, 8.995, 23.559], [5.774, 2.493, 21.979], [5.748, 7.56, 19.821], [7.526, 4.895, 23.997], [9.163, 1.042, 19.396], [1.648, 9.202, 16.189], [0.521, 2.448, 23.937], [9.275, 3.745, 23.571], [5.73, 2.266, 19.858], [5.779, 5.214, 22.177], [4.037, 6.489, 20.259], [7.528, 6.333, 22.467], [6.022, 1.575, 17.956], [4.851, 9.494, 16.689], [2.281, 8.992, 23.56], [0.532, 6.327, 22.464], [3.166, 3.867, 17.006], [4.017, 1.346, 20.342], [2.287, 7.739, 21.975], [7.52, 2.452, 23.94], [4.035, 7.701, 23.933], [9.279, 5.218, 22.185], [2.397, 5.359, 19.777], [4.027, 1.081, 22.459], [5.914, 2.555, 16.116], [3.923, 2.062, 16.218], [7.409, 1.194, 20.318], [9.671, 9.098, 19.318], [0.536, 7.698, 23.931], [5.199, 4.311, 16.975], [2.279, 5.212, 22.174], [9.278, 8.996, 23.565], [1.039, 3.873, 19.889], [0.649, 6.473, 20.269], [0.529, 10.139, 23.99], [6.694, 10.141, 17.405], [3.238, 0.051, 16.477], [7.474, 6.673, 20.323], [2.276, 10.464, 22.171], [0.527, 1.08, 22.464], [2.277, 3.744, 23.567], [1.963, 5.476, 17.807], [5.78, 7.742, 21.975], [9.06, 5.756, 18.414], [6.149, 7.582, 15.693], [5.537, 5.928, 14.108], [7.678, 3.718, 16.564], [0.509, 9.179, 17.817], [3.649, 0.154, 11.48], [8.376, 7.688, 12.348], [1.759, 9.473, 13.55], [5.337, 8.32, 13.253], [3.116, 7.062, 14.106], [6.071, 6.718, 18.001], [1.01, 6.353, 14.78], [1.653, 2.701, 14.083], [3.534, 3.687, 19.138], [9.004, 0.148, 14.877], [9.168, 2.565, 14.677], [5.425, 0.207, 13.092], [7.766, 8.82, 16.246]]}, "structure_after_r2SCAN": {"cell_angstrom": [10.5, 10.5, 29.0], "elements": "O O O O O O Si O O O O Si O Si O O O O O O Si Si O O O Si O O Si Si O O Si O O O Si Si O O O Si O Si O Si O O O O O Si Si Si O O Si Si O Si O Si O Si O O O Si O O O Si O O O Hf O O O Hf Hf Hf O O O Hf Hf O O O O O O O O O O O Hf O O Hf O Hf O Hf O O Hf Hf O O Hf O O Hf Hf Hf O O O O O Hf Hf Hf O O O O O O Hf O O O Hf Hf O O Hf Hf O O O Hg O O Hg O Ac Hg O O O Ac Hg O Ac O Ac O", "tags": "100011010110110101000100011010111101001101001011100110001101101100100010121122221211212212122221111112212112212121122112222121111212211211122212111111111111111111", "positions_angstrom": [[0.007, 5.186, 12.775], [0.661, 9.747, 7.979], [6.392, 0.08, 5.714], [7.056, 6.276, 7.604], [8.543, 1.943, 9.214], [6.624, 4.39, 9.489], [3.548, 4.322, 8.226], [0.737, 1.138, 12.925], [1.014, 5.761, 5.356], [2.415, 0.238, 18.154], [7.975, 4.936, 14.44], [2.032, 4.522, 5.655], [4.209, 6.322, 11.777], [6.393, 9.113, 9.689], [0.21, 8.219, 5.861], [6.773, 2.375, 11.182], [8.786, 9.761, 6.704], [3.533, 5.357, 9.456], [6.623, 9.384, 8.128], [3.448, 2.837, 8.873], [7.683, 5.137, 8.535], [3.463, 9.816, 10.119], [4.848, 4.446, 7.257], [6.923, 8.059, 5.779], [3.56, 4.6, 5.003], [10.199, 6.506, 9.321], [4.699, 3.819, 11.228], [0.083, 6.417, 7.768], [0.736, 9.377, 9.566], [8.781, 2.547, 7.728], [7.183, 7.954, 10.393], [2.313, 4.456, 11.753], [4.462, 6.839, 13.292], [6.02, 3.09, 14.109], [0.452, 0.403, 5.601], [0.285, 2.999, 11.062], [10.4, 6.648, 6.157], [6.131, 1.59, 6.282], [0.638, 5.546, 10.196], [3.214, -0.06, 14.335], [1.228, 3.154, 5.206], [0.704, 4.547, 11.492], [7.602, 1.926, 6.841], [0.953, 1.858, 6.167], [10.218, 8.076, 9.849], [5.069, 4.354, 5.65], [8.721, 5.877, 9.562], [4.798, 8.941, 9.859], [8.962, 1.169, 11.65], [2.431, 1.623, 6.777], [10.278, 2.245, 7.221], [0.058, 1.431, 11.479], [7.82, 1.337, 10.53], [3.51, 1.493, 7.969], [5.62, 2.829, 5.33], [5.017, 1.381, 7.435], [6.552, 4.543, 13.729], [6.271, 3.875, 10.971], [8.871, 6.285, 5.671], [3.633, 5.021, 11.041], [0.433, 0.254, 10.391], [7.275, 6.494, 6.012], [6.914, 4.818, 12.138], [8.794, 3.756, 15.331], [2.263, 4.556, 7.267], [8.531, 4.134, 7.596], [6.883, 0.045, 10.378], [10.399, 9.663, 6.534], [6.222, 5.468, 5.257], [3.064, 0.186, 8.778], [2.155, 8.809, 10.096], [7.186, 9.444, 6.593], [8.636, 0.134, 17.523], [3.969, 9.87, 23.888], [6.638, 0.58, 15.394], [-0.028, 3.905, 18.074], [9.205, 2.224, 21.886], [7.465, 7.43, 23.842], [7.471, 9.873, 23.89], [5.716, 3.471, 23.47], [7.0, 4.801, 18.041], [7.468, 0.813, 22.365], [1.459, 2.576, 17.485], [7.746, 9.56, 13.148], [3.966, 2.177, 23.837], [9.316, 6.985, 19.781], [3.971, 6.058, 22.364], [9.218, 10.194, 22.076], [10.418, 8.247, 13.564], [3.965, 4.621, 23.896], [6.412, 3.818, 19.531], [2.211, 2.217, 21.885], [0.471, 4.617, 23.9], [9.213, 7.471, 21.884], [5.72, 10.194, 22.073], [10.076, 4.461, 16.02], [9.2, 2.573, 18.595], [6.259, 9.049, 19.085], [2.147, 1.75, 19.478], [2.401, 4.129, 15.079], [0.468, 0.825, 20.168], [5.72, 8.722, 23.462], [5.714, 2.221, 21.882], [5.688, 7.329, 19.731], [7.466, 4.622, 23.9], [9.122, 0.777, 19.346], [1.648, 8.872, 16.161], [0.461, 2.175, 23.84], [9.215, 3.472, 23.474], [5.673, 2.021, 19.774], [5.72, 4.942, 22.08], [3.986, 6.235, 20.174], [7.468, 6.061, 22.37], [6.012, 1.336, 17.888], [4.84, 9.281, 16.631], [2.222, 8.719, 23.463], [0.472, 6.055, 22.367], [3.134, 3.634, 16.928], [3.957, 1.081, 20.242], [2.227, 7.466, 21.878], [7.46, 2.179, 23.843], [3.975, 7.428, 23.836], [9.219, 4.945, 22.088], [2.351, 5.113, 19.687], [3.968, 0.808, 22.362], [5.898, 2.328, 16.075], [3.905, 1.825, 16.165], [7.354, 0.948, 20.237], [9.648, 8.86, 19.285], [0.476, 7.426, 23.834], [5.166, 4.076, 16.925], [2.219, 4.939, 22.077], [9.219, 8.724, 23.468], [0.998, 3.616, 19.798], [0.576, 6.199, 20.174], [0.469, 9.866, 23.893], [6.688, 9.904, 17.332], [3.215, -0.211, 16.398], [7.407, 6.411, 20.222], [2.216, 10.191, 22.074], [0.467, 0.807, 22.367], [2.217, 3.471, 23.47], [1.929, 5.266, 17.722], [5.72, 7.47, 21.878], [9.011, 5.504, 18.342], [6.203, 7.311, 15.623], [5.445, 5.705, 14.121], [7.649, 3.514, 16.51], [0.518, 8.933, 17.804], [3.643, 0.132, 11.458], [8.339, 7.497, 12.342], [1.701, 9.309, 13.526], [5.441, 8.102, 13.275], [3.114, 6.984, 14.106], [5.994, 6.484, 17.922], [1.021, 6.266, 14.885], [1.614, 2.61, 14.03], [3.493, 3.437, 19.064], [9.052, -0.041, 14.819], [9.136, 2.404, 14.596], [5.451, 0.04, 13.089], [7.762, 8.553, 16.206]]}, "run_times": ["melt and quench of 2 cells with the learned potential PET-MAD, 64 runs (162 atoms): 2,187 to 12,971 s each on 4 vCPUs (AMD EPYC, Intel Xeon).", "r²SCAN relaxation, 117 runs (162 atoms): 395 to 4,771 s each on 16 vCPUs (AMD EPYC, Intel Xeon).", "HSE06 single point (162 atoms): 1,364 s on 16 vCPUs (AMD EPYC)."]}